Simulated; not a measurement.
{"formula": "La(CO3)F", "space_group": "P-62m", "property": "Seebeck coefficient against doping and temperature", "of": {"carriers": "holes"}, "method": {"name": "Boltzmann equation at a constant relaxation time, on HSE06's bands with spin–orbit coupling, as our own script fitted them to its levels and r²SCAN's", "program": "The DFT code and BoltzTraP2 26.3.1"}, "notes": ["BoltzTraP2 interpolated the bands from 138 k-points that symmetry leaves distinct, and misses further points near the edges by about 2 meV.", "Each mass is that of one parabolic band with as many holes and the same conductivity or Seebeck coefficient.", "While one sign of carrier conducts, the coefficient depends on how the relaxation time changes with energy, and not on its length. The second set of values has scattering in proportion to the density of states, which in doped crystals missed measurements by more, nearly always falling short, and sometimes had the wrong sign.", "Doping only moves the Fermi level in the static crystal's bands, which is crude at 10²¹ per cm³. Phonon drag and polarons are left out, and whether the crystal can be so doped or so heated isn't calculated.", "The remaining notes are on the crystal's structure and ground state.", "The gap in r²SCAN is typically 20 to 30% too narrow, by our tests."], "caution": "Some of these results are doubtful; see the notes after them.", "values": {"seebeck_coefficient_microvolt_per_K": null}, "structure": {"cell": {"a": 7.254, "c": 4.922}, "sites": [["La", "3f", 0.3271, 0, 0], ["C", "3g", 0.6015, 0, 0.5], ["O", "3g", 0.4231, 0, 0.5], ["O", "6i", 0.6853, 0, 0.2715], ["F", "1a", 0, 0, 0], ["F", "2c", "1/3", "2/3", 0]], "relaxed_in": "r²SCAN", "starting_structure": "a calculated one from the Materials Project"}, "ground_state": {"method": "r²SCAN", "program": "dft", "energy_above_hull_meV_per_atom": 0, "magnetic_order": "none"}, "notes_on_the_results": {"notes": ["The fit to HSE06's levels misses by more than our check allows. So the figures are only a guide, and aren't counted as this crystal's values.", "The bands are r²SCAN's, corrected by a fit to HSE06's own levels at 63 k-points. Near the edges the fit misses a point that is left out of it by about 46 meV, on average.", "The bands have a gap of 6.81 eV, against a gap of 4.77 eV in r²SCAN with spin–orbit coupling. HSE06 places f bands only roughly, so these results would be unreliable if the narrow f bands of La lay near a band edge, which this calculation doesn't tell.", "Within 0.3 eV of their top, the valence bands have maxima at M (one valley), at Γ (one valley, 0.04 eV lower) and at K (one valley, 0.05 eV lower). Near the conduction band's bottom the fit misses one of HSE06's own levels by 188 meV. Valleys with a barrier of under 15 meV between them count as one.", "The values without an axis are for grains of all orientations side by side. It can conduct under 5% as well in the plane of a and b as it does at best, so the coefficient there is of little use.", "The highest power factor is sought among the dopings of 10¹⁷ to 10²¹ per cm³ that give the coefficient the carriers' own sign, and leave the Fermi level within 0.5 eV of the gap. At 300, 600 and 900 K it is still rising at one of those limits."], "on_the_method": {"known_error": "In our only tests with gaps over 1 eV in r²SCAN, on three oxides and TiCoSb, whose gaps reach 2.2 eV, it fell short of all 14 measured coefficients, typically by a third."}}, "run_times": {"this_property": ["r²SCAN+SOC single point with band energies, 5 runs (18 atoms, 80 k-points): from 17 s (bands at 9 k-points) to 46 s (bands at 62 k-points) on 16 vCPUs (AMD EPYC), summing to 2.5 min.", "Gaussian-process model of a hybrid's correction to the bands, 5 runs: 1 to 3 s each on 4 vCPUs (Intel Xeon), summing to 10 s.", "HSE06+SOC single point with band energies, 5 runs (18 atoms, 36 k-points, light settings): from 4.7 min (bands at 9 k-points) to 5.7 min (bands at 12 k-points) on 16 vCPUs (AMD EPYC), summing to 27 min.", "BoltzTraP2, band interpolation and Boltzmann transport (18 atoms, 44 bands, 138 irreducible k-points): 12 s on 4 vCPUs (Intel Xeon).", "BoltzTraP2, band interpolation and search for valleys (18 atoms, 44 bands, 138 irreducible k-points): 3 s on 4 vCPUs (Intel Xeon).", "Together these used 7.9 vCPU-hours."]}}